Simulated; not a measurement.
{"formula": "CaHf2ZrN4", "space_group": "Imma", "property": "plasma frequency and Fermi velocity", "method": {"name": "r²SCAN", "program": "The DFT code and BoltzTraP2 26.3.1", "known_error": "In our tests on 28 metals, its plasma frequencies missed the measured ones by 13% in the median and were mostly too high, most of all in the magnets Fe and FeSn, at 1.7 and 2.6 times the measured."}, "notes": ["BoltzTraP2 interpolated the bands from 3375 irreducible k-points. The sums over the Fermi surface are at 300 K, without spin–orbit coupling. The plasma frequency is Drude's, unscreened. All electrons are taken to have one mean free path λ, which isn't calculated. Correlations that make electrons heavier are left out."], "structure": {"cell": {"a": 6.491, "b": 6.556, "c": 9.202}, "sites": [["Ca", "4c", 0.25, 0.25, 0.25], ["Hf", "4a", 0, 0, 0], ["Hf", "4d", 0.25, 0.25, 0.75], ["Zr", "4b", 0, 0, 0.5], ["N", "8h", 0, 0.0198, 0.7524], ["N", "8i", 0.2438, 0.25, 0.9921]], "relaxed_in": "r²SCAN", "starting_structure": "a calculated one from the Alexandria database"}, "values": {"plasma_frequency_eV": 5.51, "rms_fermi_velocity_1e5_m_per_s": 8.34, "resistivity_times_mean_free_path_1e-16_ohm_m2": 14.2, "lowest_plasma_frequency_eV": 5.26, "highest_plasma_frequency_eV": 5.68, "resistivity_times_mean_free_path_along_best_axis_1e-16_ohm_m2": 13.5, "resistivity_times_mean_free_path_along_worst_axis_1e-16_ohm_m2": 15.3}, "ground_state": {"method": "r²SCAN", "program": "dft", "energy_above_hull_meV_per_atom": 30, "magnetic_order": "none"}, "notes_on_the_results": {"notes": ["The plasma frequency is 5.68 eV along b, 5.58 along c and 5.26 along a, with a root mean square of 5.51. On their own k-mesh, these sums have 0.20 states per eV and atom at the Fermi level.", "The resistivity times λ is 13.5 × 10⁻¹⁶ Ω m² along b, 13.9 along c and 15.3 along a, with a harmonic mean of 14.2."]}, "run_times": {"this_property": ["r²SCAN single point with band energies, 11 runs (16 atoms, 6×6×6 k-mesh): from 13 s (bands at 64 k-points) to 52 s (bands at 1,166 k-points) on 16 vCPUs (AMD EPYC), summing to 5.9 min.", "BoltzTraP2, band interpolation and Boltzmann transport, 4 runs (16 atoms): from 6 s (4 bands, 64 irreducible k-points) to 12 s (5 bands, 1,166 irreducible k-points) on 4 vCPUs (AMD EPYC), summing to 36 s.", "BoltzTraP2, band interpolation and Boltzmann transport (16 atoms, 5 bands, 3,375 irreducible k-points): 40 s on 32 vCPUs (AMD EPYC).", "Together these used 2.0 vCPU-hours."]}}